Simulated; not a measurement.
{"formula": "PdAu2Zn7", "space_group": "P3m1", "property": "electric field gradients and quadrupole couplings", "method": {"name": "r²SCAN", "program": "our DFT code", "known_error": "These runs use's own PAW data, which differ from the ground state's."}, "notes": ["The gradients are for atoms at rest. Vzz is the tensor's principal value of largest size. A coupling is the size of eQVzz/h, for the isotope's tabulated quadrupole moment Q (Stone, IAEA, INDC(NDS)-0833, 2021). A site's number counts its element's sites in the structure's order.", "Spin–orbit coupling is left out, which can move the gradients at and beside Au. In our tests it moved some heavy elements' by next to nothing, and Bi's in Bi₂Se₃ by over half."], "caution": "Some of these results are doubtful; see the notes after them.", "values": {"sites": {"Pd": {"Vzz_1e21_V_per_m2": 3.68, "asymmetry": 0.0, "isotope": "105Pd", "quadrupole_coupling_size_MHz": 58.8, "highest_NQR_line_MHz": 17.6}, "Au1": {"Vzz_1e21_V_per_m2": -9.09, "asymmetry": 0.0, "Vzz_axis": "along c (towards a neighbouring Zn)", "isotope": "197Au", "quadrupole_coupling_size_MHz": 120, "highest_NQR_line_MHz": 60.1}, "Au2": {"Vzz_1e21_V_per_m2": 1.49, "asymmetry": 0.0, "Vzz_axis": "along c (towards a neighbouring Zn)", "isotope": "197Au", "quadrupole_coupling_size_MHz": 19.7, "highest_NQR_line_MHz": 9.85}, "Zn1": {"Vzz_1e21_V_per_m2": -1.65, "asymmetry": 0.0, "isotope": "67Zn", "quadrupole_coupling_size_MHz": 4.87, "highest_NQR_line_MHz": 1.46}, "Zn2": {"Vzz_1e21_V_per_m2": 2.96, "asymmetry": 0.0, "isotope": "67Zn", "quadrupole_coupling_size_MHz": 8.72, "highest_NQR_line_MHz": 2.62}, "Zn3": {"Vzz_1e21_V_per_m2": -4.18, "asymmetry": 0.0, "isotope": "67Zn", "quadrupole_coupling_size_MHz": 12.3, "highest_NQR_line_MHz": 3.7}, "Zn4": {"Vzz_1e21_V_per_m2": -2.17, "asymmetry": 0.0, "isotope": "67Zn", "quadrupole_coupling_size_MHz": 6.39, "highest_NQR_line_MHz": 1.92}, "Zn5": {"Vzz_1e21_V_per_m2": -3.27, "asymmetry": 0.0, "isotope": "67Zn", "quadrupole_coupling_size_MHz": 9.65, "highest_NQR_line_MHz": 2.9}, "Zn6": {"Vzz_1e21_V_per_m2": 3.13, "asymmetry": 0.0, "isotope": "67Zn", "quadrupole_coupling_size_MHz": 9.24, "highest_NQR_line_MHz": 2.77}, "Zn7": {"Vzz_1e21_V_per_m2": 5.1, "asymmetry": 0.0, "isotope": "67Zn", "quadrupole_coupling_size_MHz": 15.1, "highest_NQR_line_MHz": 4.52}}}, "structure": {"cell": {"a": 4.262, "c": 10.214}, "sites": [["Pd", "1a", 0, 0, 0], ["Au", "1b", "1/3", "2/3", 0.3557], ["Au", "1c", "2/3", "1/3", 0.7126], ["Zn", "1a", 0, 0, 0.2488], ["Zn", "1a", 0, 0, 0.5315], ["Zn", "1b", "1/3", "2/3", 0.1071], ["Zn", "1b", "1/3", "2/3", 0.6149], ["Zn", "1b", "1/3", "2/3", 0.8579], ["Zn", "1c", "2/3", "1/3", 0.4417], ["Zn", "1c", "2/3", "1/3", 0.9715]], "relaxed_in": "r²SCAN", "starting_structure": "a calculated one from the Alexandria database"}, "ground_state": {"method": "r²SCAN", "program": "our DFT code", "energy_above_hull_meV_per_atom": 106, "magnetic_order": "none"}, "notes_on_the_results": {"notes": ["At Au2, a coarser mesh of k-points changes the gradient by 6%.", "By Löwdin's projections in our DFT code, Au1's d orbitals hold 9.77 electrons, and dxy + dx²−y² − (dxz + dyz)/2 − dz² is +0.01, with z along the axis of Vzz; Au2's d orbitals hold 9.79 electrons, and dxy + dx²−y² − (dxz + dyz)/2 − dz² is +0.02, with z along the axis of Vzz. These counts move charge from anions to cations, so they compare only between sites with like neighbours, and to about 0.03 electron. A positive imbalance makes Vzz more positive, but uneven p orbitals, which aren't counted, often outweigh it.", "The gradient at Pd is what is left of large parts that cancel. In our repeats of gradients over 0.3 × 10²¹ V/m² that passed our other checks, our DFT code's and VASP's sizes differed by over a quarter at 3 of 36 sites of Pd.", "The gradient at Au1 and Au2 is less sure than the known error says. Those of linear gold(I) were 11 to 38% too small, and those of square-planar gold(III) up to 1.9 mm/s off, most of all where the measured one is near zero.", "At Pd, Zn1, Zn2, Zn3, Zn4, Zn5, Zn6 and Zn7, a coarser mesh of k-points may change the gradient by up to a quarter, or by 0.04 × 10²¹ V/m² where it is small."]}, "run_times": {"this_property": ["Our DFT code, r²SCAN single point with electric field gradients (10 atoms, 2,888 k-points): 2.1 min on 4 vCPUs (Intel Xeon).", "Our DFT code, r²SCAN single point with electric field gradients on a coarser k-mesh as a check (10 atoms, 1,125 k-points): 33 s on 4 vCPUs (Intel Xeon).", "Our DFT code, r²SCAN single point (10 atoms, 576 k-points): 35 s on 4 vCPUs (AMD EPYC).", "Together these used 13 vCPU-minutes."]}}